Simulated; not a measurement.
{"material": "amorphous In₆₂Zn₂₄Al₁₄ oxide", "family": "amorphous oxide semiconductors", "design": {"base": "In", "second": "Al", "second_percent": 14, "third": "Zn", "third_percent": 24, "fourth": null, "fourth_percent": 0}, "nominal_atomic_percent": {"Al": 5.88, "In": 26.05, "O": 57.98, "Zn": 10.08}, "method": "One cell of this glass, which learned potentials quenched from the melt and DFT then relaxed. One cell's values scatter about the glass's. Springs kept the hot anions from pairing. So fast a quench leaves more disorder than a real glass has, and the composition may really crystallise or unmix. VASP then calculated the cells in r²SCAN+rVV10 at one k-point, without spin. A cell counts as relaxed if no force is over 0.15 eV/Å. A learned potential proposes how the ions follow a strain or a field, and directions in which it slides are pinned. That can leave one cell's modulus a fifth too high. The moduli are Voigt's averages, an upper bound. Neighbours are counted within 1.32 times the cation's usual distance to its three nearest anions, and their means are over the cations. The mean bond length averages each kind of bond's median. The formation energy is from the elements' crystals and molecules, whose runs had their own cutoff and k-meshes, with no correction. The electrons' responses are plain r²SCAN's. The spectrum is of independent electrons on a finer mesh, with the empty bands raised by HSE06's shift. Tauc's line is fitted where α is 30,000 to 200,000 per cm, and no gap is given where it ends well below the cells' lowest transitions. The index is at 633 nm, from ε∞ in a finite field, with that spectrum's dispersion.", "check_against_measurements": {"summary": "Against measurements on dense films and bulk glasses of oxides and oxynitrides, this method's mean error, and its root-mean-square error in a change, were: density 1% low and 5% (45 cases); Young's modulus 18% low and 21% (29 cases); index 1% high and 3% (34 cases); dielectric constant κ 3% low and 37% (76 cases); Tauc gap 13% low and 23% (31 cases, and 1 with no value). Over amorphous materials of all sorts, they were 1% high and 2% for 50 bond lengths, and 1% high and 13% for 53 coordination numbers. No formation energy or thermal conductivity was compared.", "properties": {"density": {"bar": "met", "least_change_taken_as_resolved": "12%"}, "Young's modulus": {"bar": "missed, with an error in a change of 21% (23% among films), against a bar of 11% and 64% for predicting no change", "least_change_taken_as_resolved": "26%"}, "refractive index": {"bar": "missed, with an error in a change of 4.1% among films, against a bar of 3.5% and 19% for predicting no change", "least_change_taken_as_resolved": "7%"}, "dielectric constant κ": {"bar": "missed, with an error in a change of 37% (45% among films), against a bar of 15% and 90% for predicting no change", "least_change_taken_as_resolved": "57%"}, "mean bond length": {"bar": "missed, with an error in a change of 2.7% among films, against a bar of 2% and 22% for predicting no change", "least_change_taken_as_resolved": "4%"}, "mean coordination number": {"bar": "missed, with an error in a change of 13% (15% among films), against a bar of 10% and 69% for predicting no change", "least_change_taken_as_resolved": "17%"}}}, "atoms_in_the_cell": {"Al": 6, "In": 26, "O": 58, "Zn": 10}, "density_g_per_cm3": 6.259, "youngs_modulus_gpa": 107.446, "mean_coordination": 5.262, "mean_bond_length_angstrom": 2.083, "formation_energy_ev_per_atom": -1.92, "bulk_modulus_gpa": 90.927, "shear_modulus_gpa": 41.229, "failures": [], "structure_from_the_learned_potential": {"cubic_cell_side_angstrom": 10.825, "positions_angstrom": {"Al": [[4.02, 0.246, 8.536], [0.241, 10.52, 4.262], [3.082, 3.957, 1.874], [1.737, 8.586, 2.563], [9.248, 9.146, 9.186], [10.673, 2.549, 3.408]], "In": [[5.955, 6.298, 10.754], [9.53, 10.337, 1.589], [5.572, 4.618, 4.209], [2.642, 2.487, 4.611], [0.622, 5.252, 2.783], [6.313, 7.467, 5.103], [4.64, 5.107, 7.504], [8.267, 4.574, 2.735], [4.328, 9.206, 0.32], [10.138, 1.254, 9.419], [6.49, 9.566, 2.647], [3.836, 10.211, 5.153], [9.489, 7.542, 3.963], [2.816, 6.126, 10.447], [8.081, 6.735, 7.612], [8.041, 10.132, 6.073], [1.166, 9.108, 10.409], [2.308, 2.865, 7.995], [2.651, 7.191, 4.998], [5.612, 1.709, 1.894], [10.253, 4.208, 5.818], [0.745, 6.921, 7.451], [6.973, 0.719, 9.455], [5.447, 2.009, 6.127], [1.007, 10.515, 6.916], [9.116, 6.55, 0.205]], "O": [[9.717, 4.648, 10.271], [8.81, 4.813, 7.273], [0.623, 2.703, 5.077], [6.6, 3.168, 3.087], [2.858, 10.276, 9.952], [9.793, 7.722, 8.126], [4.868, 10.594, 1.809], [7.817, 9.714, 8.143], [5.624, 7.89, 1.494], [3.757, 2.515, 1.13], [6.058, 6.989, 7.163], [0.353, 8.821, 3.763], [1.655, 8.516, 6.471], [10.29, 0.831, 3.151], [6.121, 4.537, 9.113], [4.248, 5.363, 1.097], [3.327, 4.528, 9.114], [6.104, 4.05, 6.235], [7.52, 0.619, 2.379], [1.819, 0.242, 4.827], [8.303, 8.015, 5.687], [10.09, 10.501, 5.746], [0.853, 9.839, 1.508], [1.761, 7.464, 9.21], [0.78, 4.903, 7.358], [5.439, 10.13, 9.632], [1.544, 3.159, 2.795], [10.745, 5.962, 4.758], [3.739, 4.041, 3.534], [4.424, 1.288, 4.487], [9.945, 8.427, 10.719], [2.022, 6.739, 3.069], [10.792, 10.148, 8.766], [8.321, 2.362, 8.926], [1.708, 4.821, 0.894], [8.466, 8.891, 2.695], [2.699, 0.733, 7.323], [4.629, 6.557, 4.3], [0.628, 1.732, 0.107], [10.013, 3.587, 2.055], [7.381, 1.212, 5.698], [3.174, 8.86, 3.7], [3.539, 1.847, 9.401], [7.582, 7.255, 9.676], [0.271, 2.443, 8.044], [6.37, 2.269, 0.004], [3.185, 6.446, 6.845], [5.542, 1.182, 7.95], [3.578, 3.326, 6.414], [7.479, 5.181, 0.849], [9.702, 6.296, 2.218], [4.508, 7.415, 9.643], [4.334, 9.553, 7.269], [6.016, 9.501, 4.748], [9.105, 3.263, 4.302], [8.777, 10.715, 10.409], [7.311, 5.905, 4.051], [2.657, 8.021, 1.007]], "Zn": [[7.9, 1.732, 3.932], [10.283, 4.176, 8.566], [2.504, 1.279, 0.133], [4.1, 6.929, 2.401], [0.247, 3.558, 0.436], [5.941, 8.688, 8.366], [4.724, 3.219, 10.069], [7.362, 3.595, 7.704], [7.705, 3.679, 10.414], [3.323, 8.058, 7.976]]}}, "structure_relaxed_by_dft": {"cubic_cell_side_angstrom": 10.785, "positions_angstrom": {"Al": [[4.005, 0.256, 8.486], [0.245, 10.478, 4.242], [3.069, 3.945, 1.85], [1.744, 8.568, 2.542], [9.19, 9.084, 9.161], [10.627, 2.534, 3.393]], "In": [[5.93, 6.271, 10.696], [9.497, 10.288, 1.581], [5.536, 4.615, 4.202], [2.641, 2.455, 4.575], [0.634, 5.223, 2.799], [6.29, 7.454, 5.09], [4.642, 5.119, 7.484], [8.229, 4.554, 2.734], [4.306, 9.173, 0.308], [10.087, 1.224, 9.385], [6.461, 9.527, 2.626], [3.83, 10.185, 5.13], [9.455, 7.507, 3.971], [2.799, 6.105, 10.399], [8.049, 6.693, 7.594], [8.005, 10.103, 6.046], [1.152, 9.062, 10.354], [2.291, 2.889, 7.935], [2.625, 7.172, 4.977], [5.566, 1.702, 1.919], [10.235, 4.167, 5.821], [0.738, 6.868, 7.388], [6.938, 0.725, 9.435], [5.427, 2.017, 6.092], [1.003, 10.509, 6.903], [9.077, 6.53, 0.231]], "O": [[9.663, 4.634, 10.246], [8.796, 4.782, 7.256], [0.634, 2.68, 5.06], [6.566, 3.167, 3.089], [2.834, 10.221, 9.861], [9.763, 7.656, 8.123], [4.823, 10.55, 1.802], [7.786, 9.681, 8.108], [5.609, 7.854, 1.476], [3.726, 2.489, 1.119], [6.029, 6.952, 7.139], [0.355, 8.783, 3.737], [1.649, 8.507, 6.455], [10.229, 0.82, 3.146], [6.127, 4.556, 9.096], [4.236, 5.329, 1.085], [3.334, 4.514, 9.078], [6.098, 4.055, 6.219], [7.486, 0.616, 2.365], [1.829, 0.256, 4.762], [8.283, 7.985, 5.688], [10.054, 10.463, 5.725], [0.872, 9.828, 1.492], [1.73, 7.418, 9.162], [0.812, 4.836, 7.371], [5.405, 10.114, 9.598], [1.524, 3.141, 2.769], [10.757, 5.96, 4.812], [3.707, 4.035, 3.514], [4.445, 1.289, 4.419], [9.907, 8.393, 10.705], [2.019, 6.717, 3.043], [10.737, 10.09, 8.729], [8.294, 2.345, 8.903], [1.691, 4.808, 0.883], [8.433, 8.838, 2.683], [2.726, 0.75, 7.228], [4.606, 6.542, 4.299], [0.599, 1.695, 0.117], [9.95, 3.552, 2.041], [7.364, 1.229, 5.69], [3.176, 8.828, 3.68], [3.488, 1.845, 9.351], [7.555, 7.281, 9.648], [0.261, 2.381, 7.986], [6.333, 2.272, 0.023], [3.156, 6.421, 6.818], [5.522, 1.217, 7.929], [3.579, 3.329, 6.359], [7.451, 5.19, 0.864], [9.686, 6.264, 2.241], [4.485, 7.391, 9.588], [4.339, 9.525, 7.225], [6.011, 9.484, 4.731], [9.083, 3.261, 4.3], [8.724, 10.654, 10.377], [7.292, 5.9, 4.041], [2.643, 7.988, 0.985]], "Zn": [[7.885, 1.723, 3.915], [10.25, 4.129, 8.563], [2.479, 1.246, 0.129], [4.084, 6.902, 2.393], [0.246, 3.528, 0.442], [5.926, 8.649, 8.352], [4.696, 3.201, 10.031], [7.342, 3.559, 7.675], [7.681, 3.671, 10.398], [3.287, 8.055, 7.939]]}}, "run_times": ["melt and quench on the learned potential PET-MAD-S 1.6 (with VASP's single points, to correct its pressure), 6 runs (100 atoms): 2,426 to 4,687 s each on 16 vCPUs (AMD EPYC, Intel Xeon).", "r²SCAN+rVV10 relaxation in VASP, 6 runs (100 atoms): 973 to 3,376 s each on 16 vCPUs (AMD EPYC).", "r²SCAN response to a field in VASP, 4 runs (100 atoms): 1,600 to 4,531 s each on 16 vCPUs (AMD EPYC, Intel Xeon).", "r²SCAN+rVV10 force constants in VASP, 4 runs (100 atoms): 1,310 to 2,181 s each on 16 vCPUs (AMD EPYC, Intel Xeon).", "r²SCAN+rVV10 elastic constants in VASP, 6 runs (100 atoms): 2,078 to 4,533 s each on 16 vCPUs (AMD EPYC).", "HSE06 levels in VASP, 4 runs (100 atoms): 272 to 608 s each on 16 vCPUs (AMD EPYC, Intel Xeon).", "r²SCAN optical spectrum in VASP, 4 runs (100 atoms): 988 to 2,670 s each on 16 vCPUs (AMD EPYC, Intel Xeon)."]}